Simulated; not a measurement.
{"formula": "K2MgZnP2", "space_group": "Ibam", "property": "effective masses", "method": {"name": "r²SCAN without spin–orbit coupling or phonons, as the bare bands' conductivity masses, averaged over each edge's carriers at 300 K", "program": "The DFT code and BoltzTraP2 26.3.1", "known_error": "In our tests against HSE06 with spin–orbit coupling, r²SCAN's mean masses were 8% off for the electrons of 12 semiconductors and 13% off for the holes of nine, which were mostly too light."}, "notes": ["A carrier's mass is the harmonic mean over directions.", "The distance to the next band is the least at one k-point, among the states within 0.1 eV of the edge.", "Coordinates of k are in the reciprocal axes of the conventional cell.", "The remaining notes are on the crystal's structure and ground state.", "The gap in r²SCAN is typically 20 to 30% too narrow, by our tests."], "values": {"electron_mass_mₑ": 0.37, "electron_masses_by_direction_mₑ": {"along a": 0.25, "along c": 0.27, "along b": 2.1}, "electron_density_of_states_mass_mₑ": 0.5, "effective_density_of_conduction_states_at_300_K_per_cm3": 9e+18, "conduction_bottom_at": "Γ", "distance_to_the_next_conduction_band_eV": 0.3, "hole_mass_mₑ": 0.73, "hole_masses_by_direction_mₑ": {"along c": 0.47, "along a": 0.51, "along b": 15}, "hole_density_of_states_mass_mₑ": 2.6, "effective_density_of_valence_states_at_300_K_per_cm3": 1.1e+20, "valence_top_at": "zone-boundary point k = (0, 1, 0)", "distance_to_the_next_valence_band_eV": 0.0}, "structure": {"cell": {"a": 6.083, "b": 15.189, "c": 6.129}, "sites": [["K", "8j", 0.2428, 0.3233, 0], ["Mg", "4a", 0, 0, 0.25], ["Zn", "4b", 0.5, 0, 0.25], ["P", "8j", 0.24, 0.5914, 0]], "relaxed_in": "r²SCAN", "starting_structure": "a calculated one from the Alexandria database"}, "ground_state": {"method": "r²SCAN", "program": "dft", "energy_above_hull_meV_per_atom": 29, "magnetic_order": "none"}, "run_times": {"this_property": ["r²SCAN single point with band energies (12 atoms, 32 k-points, bands at 40 k-points): 23 s on 4 vCPUs (Intel Xeon).", "r²SCAN single point with band energies, 5 runs (12 atoms, 32 k-points): from 14 s (bands at 320 k-points) to 33 s (bands at 192 k-points) on 16 vCPUs (Intel Xeon), summing to 1.7 min.", "BoltzTraP2, band interpolation and Boltzmann transport (12 atoms, 4 bands, 718 irreducible k-points): 16 s on 4 vCPUs (AMD EPYC).", "Together these used 30 vCPU-minutes."]}}